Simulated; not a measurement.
{"formula": "RbTbSe2", "space_group": "R-3m", "property": "an insulator's optical gap, which is its quasiparticle gap less the exciton's binding", "method": {"name": "G₀W₀ with the Bethe–Salpeter equation, starting from the crystal as relaxed in r²SCAN+rVV10", "program": "dft", "as_run": ["Optical gap by G₀W₀ and the Bethe–Salpeter equation, in the DFT code, from r²SCAN's states on its structure from r²SCAN+rVV10. Spin–orbit coupling, phonons and the ions' screening are left out."], "by_quantity": ["optical gap: G₀W₀ and the Bethe–Salpeter equation, for the lowest exciton, which may be dark or indirect; estimated for the indirect exciton, with the direct one at 3.93 eV"], "in_general": "The lowest singlet exciton's binding energy is taken off G₀W₀'s gap from r²SCAN, which copper can make 1 eV too low. Spin–orbit coupling, phonons and the ions' screening are left out. The result missed 45 measured optical gaps above 3 eV by 0.4 eV on average, against HSE06's 0.8. It was 0.3 eV too high in d⁰ and f⁰ oxides under 5 eV, probably partly because our basis is incomplete, and averaged 0.3 too low above 5 eV. The DFT code calculates the quasiparticle levels and solves the equation. Our own scripts extrapolate both in k-points and basis, subtract the binding from the gap, and use the Wannier–Mott formula for an exciton that is too wide.", "caveats": ["No parameter was fitted to measurement, but r²SCAN is G₀W₀'s usual start here because it came nearest to measured gaps in tests, which may have included this crystal.", "Our PAW files hold the 4f electrons of Tb in the core, as those of a trivalent ion, so its 4f moments and levels are left out unless a method treats that shell by name."]}, "notes": ["Optical gap by G₀W₀ and the Bethe–Salpeter equation, in the DFT code, from r²SCAN's states on its structure from r²SCAN+rVV10. Spin–orbit coupling, phonons and the ions' screening are left out.", "The 4f electrons of Tb are held in the core, so this is the gap between the other bands, and any 4f level inside it is missed. There is no harder PAW file with that core, so every run has the usual one for Tb."], "structure": {"cell": {"a": 4.207, "c": 23.691}, "sites": [["Rb", "3a", 0, 0, 0], ["Tb", "3b", 0, 0, 0.5], ["Se", "6c", 0, 0, 0.2327]], "relaxed_in": "r²SCAN+rVV10", "starting_structure": "a measured one from the Crystallography Open Database"}, "values": {"optical_gap_by_G₀W₀_and_the_Bethe–Salpeter_equation_in_eV": "3.16 (estimated for the indirect exciton, with the direct one at 3.93 eV)", "energy_of_the_lowest_direct_exciton_by_G₀W₀_and_the_Bethe–Salpeter_equation_in_eV": 3.93, "excess_of_the_least_direct_gap_over_the_band_gap_by_G₀W₀_before_the_exciton_in_eV": 0.77, "binding_energy_of_the_exciton_that_the_optical_gap_counts_in_eV": 0.35, "band_gap_by_G₀W₀_before_the_exciton_in_eV": 3.51, "is_found_to_have_a_dark_or_weak_lowest_exciton_with_no_bright_line_within_0.4_eV_(counted_as_no_if_its_brightness_isn't_calculated)": false}, "notes_on_the_results": {"notes": ["Band gap by G₀W₀: 3.51 eV, indirect, from Γ to the zone-boundary point k = (0, 0.5, 1). The least direct gap is 4.28 eV, at the zone-boundary point k = (0, 0.5, 1). Here k is in the reciprocal axes of the conventional cell.", "On r²SCAN's bands, all moved by one shift, the equation binds the lowest singlet exciton by 0.37 eV below the least direct gap, with an electronic permittivity of 4.50 in the random-phase approximation, after numerical corrections to the 0.40 and 0.38 eV that meshes of 256 and 500 k-points give. On G₀W₀'s own levels, by a run on a coarse mesh, that becomes 0.35 eV.", "The lowest singlet is dark, with an oscillator strength under 0.0001 per nm³. It sets the optical gap all the same, since it can still absorb a little, by itself or with a phonon. The first bright line lies about 42 meV above it.", "Optical gap: 3.16 eV, with a numerical error of about 0.08 eV. That is an estimate of the indirect exciton's energy. Only the direct exciton is calculated, which lies at 3.93 eV, and the indirect one is taken to be bound as strongly. A compact exciton gains less from an indirect gap, so the real edge may lie somewhat higher. Light makes an indirect exciton only with a phonon, so absorption begins weakly."], "on_the_method": {"caveats": ["Optical gap: 3.16 eV, with a numerical error of about 0.08 eV. That is an estimate of the indirect exciton's energy."], "uncertainty_of_the_calculation": {"optical gap": "0.08 eV"}}}, "run_times": {"this_calculation": ["G₀W₀@r²SCAN quasiparticle energies with their ground state, 5 runs (4 atoms): from 6 s (4 k-points, 301 bands, 100 eV screening cutoff) to 17 s (4 k-points, 1,179 bands, 260 eV screening cutoff) on 4 vCPUs (AMD EPYC), summing to 58 s.", "G₀W₀@r²SCAN quasiparticle energies with their ground state (4 atoms, 4 k-points, 2,225 bands, 400 eV screening cutoff): 14 s on 16 vCPUs (AMD EPYC).", "r²SCAN+rVV10 single point with band energies (4 atoms, 100 k-points, bands at 11 k-points): 6 s on 4 vCPUs (AMD EPYC).", "r²SCAN single point, 2 runs (4 atoms): 7 s (100 k-points) and 7 s (392 k-points) on 4 vCPUs (AMD EPYC).", "r²SCAN single point with band energies, 5 runs (4 atoms): from 4 s (100 k-points, bands at 8 k-points) to 9 s (392 k-points, bands at 53 k-points) on 4 vCPUs (AMD EPYC), summing to 32 s.", "r²SCAN DFPT permittivity and Born charges with their ground state (4 atoms, 242 k-points, 1,936-point k-mesh for the field's response in a reduced basis, 3,872-point k-mesh for the sum of the electric susceptibility): 2.4 min on 16 vCPUs (AMD EPYC).", "BSE@r²SCAN singlet and triplet excitons with their ground state and RPA screening, 5 runs (4 atoms): from 8 s (64 k-points, 5 valence and 4 conduction bands, 97 empty bands in the screening, 50 eV screening cutoff) to 7.1 min (500 k-points, 5 valence and 4 conduction bands, 97 empty bands in the screening, 50 eV screening cutoff) on 16 vCPUs, summing to 10 min.", "BSE@G₀W₀@r²SCAN singlet exciton with its quasiparticle energies and ground state (4 atoms, 256 k-points, 5 valence and 4 conduction bands, 275 empty bands in the screening, 100 eV screening cutoff): 8.9 min on 16 vCPUs (AMD EPYC).", "Together these used 5.9 vCPU-hours."]}}